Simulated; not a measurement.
{"formula": "CaAg4ZnIn2", "space_group": "R-3m", "property": "relaxed structure and formation energy", "method": {"name": "r²SCAN", "program": "dft", "known_error": "On alloys and other crystals with few anions or none in our tests, it missed measured formation enthalpies by 0.05 eV per atom and volumes by 1.5% on average. Its competing phases and elements may have used any of our builds. Put on one zero, their energies agreed within 0.13 meV per atom in nine of ten, but about one magnetic run in fifty ended in another state."}, "notes": ["A learned potential took the relaxation's first steps, and DFT finished it. No distortion of lower symmetry was looked for, except any that an order of spins or orbitals brings, so the crystal may be unstable against one.", "The hull is built from a list of measured and predicted phases of these elements, in the same method. Most of those were relaxed by a learned potential and then loosely by DFT, which in a few left the potential's cell as it was.", "In our tests the cohesive energies of 22 transition metals missed by 0.4 eV per atom on average, and a compound carries its elements' errors in proportion.", "The states at the Fermi level are averaged over about 0.1 eV.", "A label such as Ag1 counts that element's sites, in the structure's order.", "The formation energy is relative to fcc Ca, fcc Ag, hcp Zn and tetragonal In.", "Our list of phases has no other structure of this formula, so none was compared."], "structure": {"cell": {"a": 4.695, "c": 25.726}, "sites": [["Ca", "3a", 0, 0, 0], ["Ag", "6c", 0, 0, 0.1355], ["Ag", "6c", 0, 0, 0.3983], ["Zn", "3b", 0, 0, 0.5], ["In", "6c", 0, 0, 0.2505]], "relaxed_in": "r²SCAN", "before_relaxation": {"source": "a calculated one from the Alexandria database", "space_group": "R-3m", "cell": {"a": 4.758, "c": 25.627}, "sites": [["Ca", "3a", 0, 0, 0], ["Ag", "6c", 0, 0, 0.1341], ["Ag", "6c", 0, 0, 0.3953], ["Zn", "3b", 0, 0, 0.5], ["In", "6c", 0, 0, 0.2516]]}}, "values": {"formation_energy_eV_per_atom": -0.145, "energy_above_hull_meV_per_atom": 94, "cohesive_energy_eV_per_atom": 2.62, "band_gap_eV": 0.0, "states_at_fermi_level_per_eV_per_atom": 0.34, "unenhanced_sommerfeld_coefficient_mJ_per_K2_per_mol_of_atoms": 0.79, "density_g_per_cm3": 7.78, "volume_Å3_per_atom": 20.46, "magnetic_order": "none", "dimensions_of_bonding": 3, "is_polar": false, "nearest_neighbours_Å": {"Ag–Zn": 2.62, "Ag–In": 2.75, "Ca–Ag": 3.18}, "neighbours": {"Ca": "8 Ag (6 at 3.18 and 2 at 3.48 Å) and 6 In at 3.45 Å", "Ag1": "3 Zn at 2.83 Å, 4 In (1 at 2.96 and 3 at 3.03 Å), 6 Ag (3 at 3.15 and 3 at 3.26 Å) and 1 Ca at 3.48 Å", "Ag2": "1 Zn at 2.62 Å, 3 In at 2.75 Å, 3 Ca at 3.18 Å and 3 Ag at 3.26 Å", "Zn": "8 Ag (2 at 2.62 and 6 at 2.83 Å) [cube]", "In": "7 Ag (3 at 2.75, 1 at 2.96 and 3 at 3.03 Å), 3 Ca at 3.45 Å and 3 Zn at 3.46 Å"}, "lowest_mixture_of_other_formulas": [{"formula": "Ag7In", "space_group": "Fm-3m", "share_of_atoms": 0.383, "formation_energy_eV_per_atom": -0.032, "structure_is_from": "Alexandria"}, {"formula": "CaIn2", "space_group": "P6_3/mmc", "share_of_atoms": 0.303, "formation_energy_eV_per_atom": -0.594, "structure_is_from": "the Materials Project"}, {"formula": "CaAg8Zn4", "space_group": "I4/mmm", "share_of_atoms": 0.268, "formation_energy_eV_per_atom": -0.14, "structure_is_from": "OQMD"}, {"formula": "Ca4Zn51", "space_group": "R-3", "share_of_atoms": 0.046, "formation_energy_eV_per_atom": -0.196, "structure_is_from": "the Materials Project"}], "energy_above_that_mixture_meV_per_atom": 94}, "notes_on_the_results": {"notes": ["No lower state came from starting with parallel spins."]}, "run_times": {"relaxation_and_ground_state": ["The learned potential PET-MAD, first guess at the structure, which DFT may not use (8 atoms): 14 s on 4 vCPUs (AMD EPYC).", "r²SCAN single point, 5 runs (8 atoms): from 7 s (242 k-points, light settings) to 13 s (578 k-points) on 4 vCPUs, summing to 52 s.", "r²SCAN relaxation (8 atoms, 256 k-points, 5 steps): 17 s on 4 vCPUs (Intel Xeon).", "r²SCAN relaxation (8 atoms, 578 k-points, 5 steps): 11 s on 16 vCPUs (AMD EPYC).", "r²SCAN single point with band energies (8 atoms, 338 k-points, bands at 154 k-points): 10 s on 16 vCPUs (AMD EPYC).", "Together these used 11 vCPU-minutes."]}}